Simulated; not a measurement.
{"formula": "Pb2SmAl3O8", "space_group": "Pn-3m", "property": "point defect", "of": {"defect": "Al on Sm's site"}, "method": {"name": "r²SCAN supercell at one k-point, searched from several starting structures in PBEsol, corrected for its size, and set against HSE06's band edges", "program": "VASP 6.6.1, with our DFT code for the band edges and the permittivity, and pydefect 0.10.1 for the correction"}, "notes": ["An electron that might trap itself beside it wasn't sought. This Al has no valence electron left to give once the defect's charge is 0, so at +2 the further holes are on the host's atoms. Only the nearest neighbours are listed, so longer bonds may be left out.", "The remaining notes are on the crystal's structure and ground state.", "Sm is calculated as trivalent, with its 4f electrons held in the core, so their moment and levels are left out. Its PAW file is pslibrary's, regenerated with an added f projector that was set by agreement with VASP.", "Sm's empty 4f level may really lie below the conduction band, and narrow the gap.", "The gap in r²SCAN is usually too narrow, unless a real 4f level lies inside it.", "With spin–orbit coupling a gap in r²SCAN is usually too narrow, so it needn't be nearer the real one than the gap without.", "The ground state's values with spin–orbit coupling are our DFT code's without it, plus the changes that VASP finds in r²SCAN, since our DFT code can't add it with our PAW files that hold 4f electrons in the core."], "caution": "Some of these results are doubtful; see the notes after them.", "values": {"stable_charges": null, "transition_levels": null, "formation_energy_with_fermi_level_at_valence_band_top_eV": null, "formation_energy_with_fermi_level_in_mid_gap_eV": null}, "structure": {"origin_choice": 2, "cell": {"a": 9.506}, "sites": [["Pb", "8e", 0.3832, 0.3832, 0.3832], ["Sm", "4b", 0, 0, 0], ["Al", "12f", 0.5, 0.25, 0.75], ["O", "8e", 0.1404, 0.1404, 0.1404], ["O", "24k", 0.0928, 0.0928, 0.7642]], "relaxed_in": "r²SCAN", "starting_structure": "a measured one from the Crystallography Open Database"}, "ground_state": {"method": "r²SCAN", "program": "our DFT code", "energy_above_hull_meV_per_atom": 18, "magnetic_order_without_4f_moments": "none"}, "notes_on_the_results": {"notes": ["Charges from +2 to −2 were calculated, in a supercell of 56 atoms whose images lie 9.5 Å apart. There, at one mean-value k-point, away from Γ, VASP relaxed 18 defect structures with PBEsol, and then, with r²SCAN, the best at each charge that the defect held. A relaxation stops, often at its first step in the second functional, once it is predicted to gain under 4 meV more in the first or 8 meV in the second, and that gain is counted. One that runs out of steps may have up to 50 meV left. The size correction (after Kumagai and Oba) uses a static permittivity of 14.6.", "The band edges are HSE06's, by our DFT code, 4.1 eV apart. Aligned by the mean electrostatic potential, HSE06's valence-band top lies 0.47 eV below r²SCAN's, and its conduction-band bottom 0.24 eV above r²SCAN's, whose gap is 3.37 eV with the supercell's settings. These values leave out spin–orbit coupling, which narrows the ground state's gap by 0.46 eV. The 4f electrons of Sm are held in the core, so any band edge, level or trapping that they would bring is left out. Unless it is said below, a deep level stays put while those edges move, so its depth changes by that edge's shift.", "The defect's levels aren't settled, since the perfect crystal itself gains by the distortion that the defect sets off.", "What follows is what came out all the same, and none of it is settled. Started from the distortion around one of the defect's states, the perfect supercell falls by 0.14 eV in PBEsol, and each state's energy may hold a gain of that kind. As the Fermi level rises through the gap, the defect's charge goes from +2 to 0, then −1. (+2/0) lies 0.64 eV above the valence-band top and 3.44 eV below the conduction-band bottom. It takes more than one electron at once (negative U), and there the charge +1 lies 0.16 eV higher. (0/−1) lies 3.95 eV above the valence-band top and 0.13 eV below the conduction-band bottom.", "At a charge of 0, it has 5 O at 1.86 to 1.97 Å, where Sm had 8 O at 2.31 to 2.57 Å (of which 3 O are now 3.13 to 3.58 Å away), and lies 0.7 Å off the site. At a charge of −1, with one unpaired electron and 48% of the atoms' spin on one Pb, it has 5 O at 1.84 to 2.02 Å, where Sm had 8 O at 2.31 to 2.57 Å (of which 3 O are now 3.35 to 3.55 Å away), and lies 0.8 Å off the site, and one Pb atom has moved 0.8 Å towards the defect's site. At a charge of +2, it has 5 O at 1.77 to 1.95 Å, where Sm had 8 O at 2.31 to 2.57 Å (of which 3 O are now 2.87 to 3.65 Å away), and lies 0.7 Å off the site, and one O atom has moved 1.8 Å off its site, and two O have formed a bond of 1.51 Å.", "At a charge of −2 it can rearrange, but the best such structure that was found misses being stable by 0.07 eV where it comes nearest: it has 5 O at 1.80 to 2.03 Å, where Sm had 8 O at 2.31 to 2.57 Å (of which 3 O are now 3.31 to 3.93 Å away), and lies 0.8 Å off the site.", "Formation energy, not settled: 1.74 eV with the Fermi level in mid-gap (0.47 eV at the valence-band top and 1.61 eV at the conduction-band bottom), under the conditions of growth that favour the defect most, with chemical potentials, counted from the elements at 0 K, of −4.53 eV for Al and −6.04 eV for Sm, in equilibrium with solid Al₂O₃ from the Materials Project and solid SmAlO₃ from the Materials Project. These energies put the crystal 18 meV per atom above its competing phases of other formulas, which is within the functional's error, so it is taken as level with them, which narrows the chemical potentials' range or fixes them.", "At a charge of +2 the defect can capture an electron from the conduction-band bottom, which frees 3.28 eV. Its luminescence isn't settled, since its levels aren't, so these numbers are only for information. The atoms then move, by 5.8 amu^½ Å in mass-weighted distance, and give 3.08 eV to phonons, so the emission peaks at 0.20 eV. Of that relaxation, 0.42 eV is the correction for the cell's size, mostly for the ions' polarisation beyond it. The motion and its forces are only those within the cell. By the forces that set off that motion, the phonons' mean energy is 33 meV, and so the Huang–Rhys factor is 93. That makes the band 0.75 eV wide at half its height in the cold, and 1.00 eV at 300 K. The two states' parabolas cross 0.00 eV up, which is the classical barrier to capture without light. Any error in HSE06's gap passes into these energies. This capture is at the level (+2/+1), 0.79 eV above the valence-band top and 3.28 eV below the conduction-band bottom. That isn't among the levels above, since the state at a charge of +1 misses being stable by 0.16 eV where it comes nearest. In that state, with one unpaired electron and 93% of the atoms' spin on two O, it has 5 O at 1.81 to 1.99 Å, where Sm had 8 O at 2.31 to 2.57 Å (of which 3 O are now 3.01 to 3.72 Å away), and lies 0.7 Å off the site, and one O atom has moved 1.1 Å towards the defect's site.", "At a charge of +2, +1 and 0 at least one starting structure didn't settle, or rearranged the whole cell, and is left out. Not every starting structure settled in the search for a distortion that traps a hole at a charge of 0, so a lower state at a charge of +1 may have been missed.", "These further numbers aren't settled. At a charge of +1 the search for a trapped hole found one that is bound by 0.94 eV, but without the hole that structure relaxes in PBEsol to 0.19 eV below the counted one at 0. The distortion that traps the hole costs 1.32 eV, so that its light would peak at 1.81 eV.", "The remaining notes are on the crystal's structure and ground state.", "The ground state's band edges weren't searched for again with spin–orbit coupling, so its gap with that may be too wide."], "on_the_method": {"known_error": "This sort of defect wasn't checked systematically, but donors' levels deeper than 0.1 eV were 0.4 eV from measured ones on average, and anion vacancies' 0.6 eV; formation energies were 0.5 eV off for Schottky and Frenkel pairs, nearly all in halides, and a like calculation of neutral oxygen vacancies was 0.8 eV off."}}, "run_times": {"this_property": ["Our DFT code, r²SCAN single point (56 atoms, 3×3×3 k-mesh): 30 s on 4 vCPUs (Intel Xeon).", "Our DFT code, HSE06 single point with band energies (56 atoms, 2×2×2 k-mesh, bands at 1 k-point): 3.1 min on 32 vCPUs (Intel Xeon).", "Our DFT code, r²SCAN single point with band energies (56 atoms, 3×3×3 k-mesh, bands at 4 k-points): 13 s on 16 vCPUs (Intel Xeon).", "Our DFT code, r²SCAN DFPT Γ-point phonons, permittivity and Born charges with their ground state (56 atoms, 3×3×3 k-mesh): 25 min on 16 vCPUs (AMD EPYC).", "pydefect, finite-size charge corrections, 26 runs: 2 to 5 s each on 4 vCPUs (AMD EPYC), summing to 71 s.", "Its runs, timed or not, include those on the perfect crystal, and any on an element, but not those behind its hull of competing phases."]}}